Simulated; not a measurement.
{"formula": "CdGaSbS", "space_group": "R3m", "property": "point defect", "of": {"defect": "Si on Ga's site"}, "method": {"name": "DD-RSH-CAM supercell at one k-point, with the atoms held where r²SCAN+rVV10 left them after a search in PBEsol, and corrected for its size", "program": "VASP 6.6.1, with our DFT code for the band gap and the permittivities, and pydefect 0.10.1 for the correction", "known_error": "Seventeen donors' levels were 0.19 eV from measured ones on average, but the six deeper than 0.1 eV were 0.4 off and the worst 1.7."}, "notes": ["Charges from +1 to −1 were calculated, in a supercell of 48 atoms whose images lie 11.2 Å apart. There, at one mean-value k-point, away from Γ, VASP relaxed eleven defect structures with PBEsol, and then, with r²SCAN+rVV10, the best at each charge that the defect held. A relaxation stops, often at its first step in the second functional, once it is predicted to gain under 4 meV more in the first or 8 meV in the second, and that gain is counted. One that runs out of steps may have up to 50 meV left. The size correction (after Kumagai and Oba) uses a static permittivity of 11.7 to 12.4 by axis.", "Only the nearest neighbours are listed, so longer bonds may be left out.", "A shallow level's depth isn't the hybrid's own, since the model takes its mass and permittivity from the study in r²SCAN.", "The remaining notes are on the crystal's structure and ground state.", "Without spin–orbit coupling, a narrow gap in r²SCAN+rVV10 of a compound of Sb, Te, Hg or Tl can be too wide as well as too narrow.", "With spin–orbit coupling a gap in r²SCAN+rVV10 is usually too narrow, so it needn't be nearer the real one than the gap without."], "caution": "Some of these results are doubtful; see the notes after them.", "values": {"host_band_gap_eV": 1.01, "stable_charges": [1, 0], "transition_levels": [{"charges": "+1/0", "above_valence_band_eV": 1.0, "below_conduction_band_eV": 0.01, "kind": "shallow donor"}]}, "structure": {"cell": {"a": 4.239, "c": 20.65}, "sites": [["Cd", "3a", 0, 0, 0], ["Ga", "3a", 0, 0, 0.489], ["Sb", "3a", 0, 0, 0.8655], ["S", "3a", 0, 0, 0.3762]], "relaxed_in": "r²SCAN+rVV10", "starting_structure": "a calculated one, made by putting other elements into a structure from the Materials Project or the Crystallography Open Database and relaxing it with the learned potential PET-OMat"}, "ground_state": {"method": "r²SCAN+rVV10", "program": "our DFT code", "energy_above_hull_meV_per_atom": 14, "magnetic_order": "none"}, "repeats": [{"of": "the study of a defect in DD-RSH-CAM", "report": ["Our DFT code repeated one DD-RSH-CAM run for each charge that counts, on the structure that was picked from VASP's runs, with its own PAW files. Counting from the valence-band top, it has (+1/0) shallow, about 0.013 eV from the conduction-band bottom by a hydrogen-like model (shallow, about 0.013 eV from the conduction-band bottom by a hydrogen-like model). VASP's values are in brackets. Any hydrogen-like estimate comes from our DFT code's own mass. The gap, the step from the supercell's k-point to the true valence-band top and the permittivity weren't repeated. Our DFT code's orbitals weren't examined, so VASP's runs decide which states count. A shallow level is a hydrogen-like estimate, and the search for a deeper state wasn't repeated.", "VASP finds no acceptor level, and the states that our DFT code repeated give none.", "The repeat doesn't remove any doubt that the notes give."], "run_times": {"this_calculation": ["Our DFT code, DD-RSH-CAM single point, 2 runs (48 atoms, 1 k-point): 2.6 min and 5.9 min (charged cell) on 16 vCPUs.", "pydefect, finite-size charge corrections: 2 s on 4 vCPUs (AMD EPYC).", "Our DFT code, r²SCAN+rVV10 single point with band energies (4 atoms, 196 k-points, bands at 26 k-points): 11 s on 4 vCPUs (Intel Xeon).", "Together these used 2.3 vCPU-hours."]}}], "notes_on_the_results": {"notes": ["VASP then ran DD-RSH-CAM on two of the defect's structures and on the perfect cell, with the atoms held. Those are the states that were stable in r²SCAN or might become so, and the hybrid hasn't tested any other charge. The valence-band top is the perfect cell's highest level, moved by r²SCAN's step from its k-point to the true top, and the gap of 1.0 eV is DD-RSH-CAM's by our DFT code. These values leave out spin–orbit coupling, which narrows the ground state's gap by 0.20 eV. DD-RSH-CAM's share of exact exchange falls from 100% at short range to 11% at long range, which is the inverse of the crystal's electronic permittivity, and is half way between at 0.4 Å.", "As the Fermi level rises through the gap, the defect's charge goes from +1 to 0. (+1/0) is shallow: no deeper state of its electron was found, and a hydrogen-like model with a calculated band mass of 0.14 free-electron masses binds it by roughly 0.013 eV. No negative state was found to be stable in the gap.", "Counting from the valence-band top, the study from r²SCAN+rVV10's energies, in HSE06's gap of 0.9 eV, has (+1/0) shallow, about 0.013 eV from the conduction-band bottom by a hydrogen-like model.", "At a charge of +1, it has 1 S at 2.18 Å and 3 Sb at 2.58 Å, where Ga had 1 S at 2.33 Å and 3 Sb at 2.60 Å.", "In DD-RSH-CAM some of the charge is in a band at a charge of 0, so that state is left out.", "At a charge of −1 the extra electrons spread widely from each of the search's usual starting structures that settled in PBEsol, whose conduction band lies too low. So four distorted starting structures were relaxed again at a k-point where that band lies 0.45 eV higher. The lowest structure that kept those electrons localised was relaxed in r²SCAN+rVV10 at the usual k-point, but gave no such state there. A DX centre isn't ruled out.", "These further numbers aren't settled. A state at a charge of 0 isn't counted, since some of the charge is in a band. If it is counted, then by DD-RSH-CAM's own states, at +1 and 0, (+1/0) lies 0.54 eV inside the conduction band. The energy of so spread an electron depends on the cell. At its one k-point, the perfect crystal's lowest empty level lies 0.88 eV above the conduction-band bottom, and the electron gains up to 0.19 eV by exchange with itself."]}, "run_times": {"this_property": ["Our DFT code, r²SCAN DFPT permittivity and Born charges with their ground state (4 atoms, 392 k-points, further k-points of its own for the field's response): 37 s on 16 vCPUs (AMD EPYC).", "Our DFT code, RPA@r²SCAN dielectric matrix at one q-point with its ground state (4 atoms, 4 k-points, 961 empty bands, 150 eV screening cutoff): 4 s on 16 vCPUs (AMD EPYC).", "Our DFT code, DD-RSH-CAM single point (4 atoms, 196 k-points): 41 s on 16 vCPUs (AMD EPYC).", "Our DFT code, DD-RSH-CAM's screened stand-in single point with band energies (4 atoms, 196 k-points, bands at 1 k-point): 23 s on 16 vCPUs (AMD EPYC).", "Our DFT code, r²SCAN single point, 2 runs (4 atoms): 6 s (108 k-points) and 8 s (392 k-points) on 4 vCPUs (AMD EPYC).", "Our DFT code, r²SCAN single point with band energies, 4 runs (4 atoms): from 5 s (196 k-points, bands at 4 k-points) to 13 s (242 k-points, bands at 150 k-points) on 4 vCPUs (AMD EPYC), summing to 32 s.", "Our DFT code, HSE06 single point with band energies (4 atoms, 196 k-points, bands at 1 k-point): 36 s on 16 vCPUs (AMD EPYC).", "Our DFT code, r²SCAN DFPT Γ-point phonons, permittivity and Born charges with their ground state (4 atoms, 392 k-points, further k-points of its own for the field's response): 1.7 min on 4 vCPUs (AMD EPYC).", "pydefect, finite-size charge corrections, 12 runs: 1 to 3 s each on 4 vCPUs (AMD EPYC), summing to 20 s.", "Its runs, timed or not, include those on the perfect crystal, and the semilocal search for the defect's structures."]}}